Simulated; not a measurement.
{"formula": "YInTe3", "space_group": "Ama2", "property": "second-order optical susceptibility", "method": {"name": "r²SCAN perturbation theory to third order, for the electrons at low frequency with the ions held, on the structure from r²SCAN+rVV10", "program": "The DFT code, with our own scripts for the figures over directions", "known_error": "In our tests on CdTe, ZnGeP₂, GaAs and ZnO, whose gaps in r²SCAN are under 1.5 eV, the largest entries were 1.2, 1.2, 1.35 and 3.2 times those measured with infrared light (ZnO's by Zu et al., arXiv:2304.14532), and a smaller entry was far rougher."}, "notes": ["The response has local fields but no excitons, and keeps r²SCAN's own gap, which is about 1.1 eV on its k-mesh, though a mesh can miss the band edges.", "d is half of χ⁽²⁾, in Voigt's notation with x, y and z along a, b and c. Symmetry, and Kleinman's at low frequency, gives the entries that aren't listed, and all change sign in the inverted crystal.", "A powder's d is Kurtz and Perry's root mean square over orientations, which ignores phase matching. The largest d is a size, without its sign.", "The values leave out spin–orbit coupling.", "The remaining notes are on the crystal's structure and ground state.", "Without spin–orbit coupling, a narrow gap in r²SCAN+rVV10 of a compound of Sb, Te, Hg or Tl can be too wide as well as too narrow.", "With spin–orbit coupling a gap in r²SCAN+rVV10 is usually too narrow, so it needn't be nearer the real one than the gap without."], "caution": "The crystal's structure or ground state is in some doubt; see the notes after the results.", "structure": {"cell": {"a": 4.418, "b": 23.582, "c": 7.241}, "sites": [["Y", "4b", 0.25, 0.1684, 0], ["In", "4b", 0.25, 0.3759, 0.0702], ["Te", "4b", 0.25, 0.0679, 0.7297], ["Te", "4b", 0.25, 0.2709, 0.2661], ["Te", "4b", 0.25, 0.3966, 0.6966]], "relaxed_in": "r²SCAN+rVV10", "starting_structure": "a calculated one from the Alexandria database"}, "values": {"powder_d_pm_per_V": 34.5, "largest_d_with_pump_and_harmonic_polarised_alike_pm_per_V": 61.4, "light_polarised_for_that_d": "along c", "d_pm_per_V": {"d33": -61.4, "d31": 42.9, "d32": 15.3}, "refractive_indices_for_light_polarised": {"along a": 2.852, "along b": 2.473, "along c": 2.939}, "miller_ratio_pm_per_V": 0.118}, "ground_state": {"method": "r²SCAN+rVV10", "program": "dft", "energy_above_hull_meV_per_atom": 41, "magnetic_order": "none"}, "notes_on_the_results": {"notes": ["Miller's ratio is the powder's d over the cube of the mean linear susceptibility. The run bounds its own numerical error at 0.43 pm/V in an entry of d.", "The remaining notes are on the crystal's structure and ground state.", "In a separate calculation of its elastic constants at 0 K, a strain lowered the structure's energy, so it came out mechanically unstable. These values are for it undistorted."]}, "run_times": {"this_property": ["r²SCAN DFPT Raman tensors and χ⁽²⁾ with their ground state (10 atoms, 80 k-points, 539-point k-mesh for the density and further k-points of its own for the field's response): 8.0 min on 16 vCPUs (Intel Xeon)."]}}